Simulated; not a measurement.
{"formula": "KPrSiS4", "space_group": "P2_1", "property": "refractive index and optical absorption", "method": {"name": "r²SCAN+rVV10 by independent particles, moved to HSE06's gap, without excitons, local fields, phonons or spin–orbit coupling", "program": "our DFT code"}, "notes": ["The 4f electrons of Pr are held in the core, so every transition from or to them is missing, and the real crystal can absorb light below these onsets.", "The onsets share the error of HSE06's gap. In our tests on six semiconductors with 4f electrons in the core, HSE06's gap was narrower than the measured one, mostly an edge of absorption, by 0.35 eV on average and by up to 0.6.", "Coordinates of k are in the reciprocal axes of the conventional cell.", "The remaining notes are on the crystal's structure and ground state.", "Pr is calculated as trivalent, with its 4f electrons held in the core, so their moment and levels are left out. Its PAW file is pslibrary's, regenerated with an added f projector that was set by agreement with VASP.", "The gap in r²SCAN+rVV10 is usually too narrow, but the 4f levels that are left out, above all Pr's and Tb's, can really lie inside a wide gap, and make the real one narrower still."], "values": {"refractive_index_at_long_wavelengths": 2.17, "electronic_permittivity": 4.7, "refractive_index_at_589_nm": 2.25, "refractive_index_at_589_nm_by_polarisation": {"nearly perpendicular to the ab plane": 2.21, "along b": 2.24, "at 8° from a": 2.3}, "birefringence_at_long_wavelengths": 0.069, "birefringence_at_589_nm": 0.084, "abbe_number": 20, "onset_of_direct_absorption_at_1_per_μm_eV": 3.64, "onset_above_band_gap_eV": 0.09, "onset_of_direct_absorption_at_10_per_μm_eV": 4.38, "direct_absorption_at_589_nm_per_μm": 0, "efficiency_of_an_ideal_solar_cell_0.5_μm_thick_by_direct_absorption_percent": 0.6}, "structure": {"cell": {"a": 6.523, "b": 6.617, "c": 8.574, "beta": 107.72}, "sites": [["K", "2a", 0.2223, 0, 0.4324], ["Pr", "2a", 0.2706, 0.0132, 0.9487], ["Si", "2a", 0.2864, 0.4885, 0.1879], ["S", "2a", 0.0917, 0.4878, 0.3423], ["S", "2a", 0.1018, 0.456, 0.9367], ["S", "2a", 0.4834, 0.7506, 0.2221], ["S", "2a", 0.4847, 0.75, 0.7655]], "relaxed_in": "r²SCAN+rVV10", "starting_structure": "a calculated one from the Open Quantum Materials Database"}, "ground_state": {"method": "r²SCAN+rVV10", "program": "our DFT code", "energy_above_hull_meV_per_atom": 0, "magnetic_order_without_4f_moments": "none"}, "notes_on_the_results": {"notes": ["Every transition is moved up by 0.63 eV, which makes the least direct gap 3.61 eV, as in HSE06. The band gap in HSE06 is 3.55 eV, and without phonons nothing is absorbed between the two.", "The transition across r²SCAN+rVV10's least direct gap, at a point near k = (0.42, 0, −0.08), is weak: its Kane energy 2|p|²/m is 0.30 eV, as a mean over polarisations. The first transition at that point whose mean Kane energy is 1 eV or more lies 1.41 eV higher.", "Some polarisation reaches 1 per μm at 3.61 eV, and at 4.01 eV all of them do, a spread of 0.40 eV. The first polarisation lies along b and the last at 9° from a, 90° apart.", "Up to 11 eV, the mean ε₂, smoothed, has a peak of 8.1 at 7.5 eV."], "on_the_method": {"known_error": "We have no test with 4f electrons held in the core, and in our tests on 54 other crystals with direct gaps over 1.2 eV, it missed the refractive index measured below the gap by 3% on average."}}, "run_times": {"this_property": ["Our DFT code, HSE06 single point with band energies (14 atoms, 24 k-points, bands at 6 k-points): 2.2 min on 16 vCPUs (AMD EPYC).", "Our DFT code, r²SCAN+rVV10 single point with independent-particle optics, 2 runs (14 atoms, 54 k-points): 42 s (1 k-point for the optics, 39 empty bands) and 7.8 min (75 empty bands) on 4 vCPUs (AMD EPYC).", "Together these used 69 vCPU-minutes."]}}